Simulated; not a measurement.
{"formula": "Dy2S3", "space_group": "Pnma", "property": "relaxed structure and formation energy", "method": {"name": "r²SCAN", "program": "our DFT code", "known_error": "On compounds of trivalent lanthanides with 4f in the core in our tests, it missed measured volumes by 1.5% and five formation enthalpies by 0.1 eV per atom on average. Its competing phases and elements may have used any of our builds. Put on one zero, their energies agreed within 0.13 meV per atom in nine of ten, but about one magnetic run in fifty ended in another state."}, "notes": ["A learned potential took the relaxation's first steps, and DFT finished it. No distortion of lower symmetry was looked for, except any that an order of spins or orbitals brings, so the crystal may be unstable against one.", "The hull is built from a list of measured and predicted phases of these elements, in the same method. Most of those were relaxed by a learned potential and then loosely by DFT, which in a few left the potential's cell as it was.", "A label such as Dy1 counts that element's sites, in the structure's order.", "The formation energy is relative to hcp Dy (taken without spin, though weak 5d moments would lower that metal by about 20 meV per atom in r²SCAN with 4f frozen) and orthorhombic S₈.", "A real form can lie above another if it is made at high pressure or temperature. DFT can also misrank two forms, as r²SCAN puts rutile above anatase, and hcp Co above bcc.", "Dy is calculated as trivalent, with its 4f electrons held in the core, so their moment and levels are left out. Its PAW file is pslibrary's, regenerated with an added f projector that was set by agreement with VASP.", "Holding 4f in the core leaves false steps in formation energy from one lanthanide to the next. The energy above the hull mostly cancels these steps. A frozen 4f shell overstates the lanthanides' contraction. In our r²SCAN tests against measured cells, insulators' volumes were typically 2% too large with Pr or Nd and 1 to 2% too small with Dy to Tm, against 0.5% too large with Y, La or Lu."], "structure": {"cell": {"a": 10.617, "b": 3.862, "c": 10.468}, "sites": [["Dy", "4c", 0.0102, 0.25, 0.1866], ["Dy", "4c", 0.1918, 0.25, 0.5039], ["S", "4c", 0.1191, 0.25, 0.9444], ["S", "4c", 0.2727, 0.25, 0.1955], ["S", "4c", 0.4539, 0.25, 0.873]], "relaxed_in": "r²SCAN", "before_relaxation": {"source": "a measured one from the Crystallography Open Database", "space_group": "Pnma", "cell": {"a": 10.609, "b": 3.864, "c": 10.429}, "sites": [["Dy", "4c", 0.01, 0.25, 0.187], ["Dy", "4c", 0.1921, 0.25, 0.5043], ["S", "4c", 0.1193, 0.25, 0.9448], ["S", "4c", 0.2725, 0.25, 0.1977], ["S", "4c", 0.4535, 0.25, 0.8734]]}}, "values": {"formation_energy_eV_per_atom": -2.406, "energy_above_hull_meV_per_atom": 7, "band_gap_eV": 0.89, "gap_is_direct": true, "least_direct_gap_eV": 0.89, "density_g_per_cm3": 6.52, "volume_Å3_per_atom": 21.46, "magnetic_order_without_4f_moments": "none", "dimensions_of_bonding": 3, "is_polar": false, "nearest_neighbours_Å": {"Dy–S": 2.74}, "neighbours": {"Dy1": "7 S at 2.74 to 2.81 Å", "Dy2": "8 S (7 at 2.81 to 2.85 and 1 at 3.34 Å)", "S1": "5 Dy (2 at 2.74, 1 at 2.79 and 2 at 2.85 Å)", "S2": "5 Dy (1 at 2.79, 3 at 2.81 and 1 at 3.34 Å)", "S3": "5 Dy (2 at 2.77, 2 at 2.83 and 1 at 2.84 Å)"}, "shortest_distances_of_other_pairs_Å": {"Dy–Dy": 3.84}, "lowest_mixture_of_other_formulas": [{"formula": "Dy15S22", "space_group": "C2/m", "share_of_atoms": 0.897, "formation_energy_eV_per_atom": -2.401, "structure_is_by_analogy": true}, {"formula": "Dy6S11", "space_group": "P1", "share_of_atoms": 0.103, "formation_energy_eV_per_atom": -2.134, "structure_is_by_analogy": true}], "energy_above_that_mixture_meV_per_atom": -32}, "measured": ["Measured at an unlisted temperature: a = 10.609 Å, b = 3.864 Å and c = 10.429 Å (Acta Crystallographica C 47, 2287, 1991; COD 2020367). The relaxed volume is 0.4% larger. In the measured cell, the relaxed fractional coordinates put every atom within 0.03 Å of its measured place.", "Measured: band gap 1.77 eV (orthorhombic).", "Measured: density 6.5 g/cm³ (type A).", "Measured: density 6.55 g/cm³ (orthorhombic).", "Measured: volume 21.40 Å³/atom (diffraction)."], "notes_on_the_results": {"notes": ["Through its 7 S, Dy1 shares faces with 2 Dy, edges with 8 Dy, and corners with 6 Dy. Through its 8 S, Dy2 shares faces with 4 Dy, edges with 6 Dy, and corners with 8 Dy.", "The crystal lies 7 meV per atom above another structure of this formula, one built by analogy with a form of Tm₂S₃, in space group Ia-3. That structure has a formation energy of −2.412 eV per atom and 25.5 Å³ per atom, and is listed with 40 atoms in its primitive cell. On its own mesh of k-points, that structure's gap is 2.6 eV in r²SCAN.", "The relaxed crystal is itself among the listed phases, one from the Materials Project, and the Materials Project or the COD lists a sample in its space group.", "No moments survive from a start with parallel spins.", "The band gap is direct, at Γ.", "At its size, the gap in r²SCAN is typically 20 to 40% too narrow, by our tests, and can be under half the real one."]}, "run_times": {"relaxation_and_ground_state": ["The learned potential PET-OMat, first guess at the structure, which DFT may not use (20 atoms): 10 s on 4 vCPUs (Intel Xeon).", "Our DFT code, r²SCAN single point, 3 runs (20 atoms): from 17 s (24 k-points, spin-polarised) to 39 s (96 k-points) on 4 vCPUs (AMD EPYC), summing to 74 s.", "Our DFT code, r²SCAN relaxation (20 atoms, 40 k-points, 5 steps): 11 s on 16 vCPUs (AMD EPYC).", "Our DFT code, r²SCAN single point with band energies (20 atoms, 72 k-points, bands at 87 k-points): 16 s on 16 vCPUs (AMD EPYC).", "Our DFT code, r²SCAN single point with band energies (20 atoms, 72 k-points, bands at 4 k-points): 26 s on 4 vCPUs (AMD EPYC).", "Together these used 15 vCPU-minutes."]}}